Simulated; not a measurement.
{"material": "amorphous SiO₂/largely crystalline HfO₂ with an oxide layer of 75% Ag and 25% Mg", "family": "dipole layers between amorphous silica and largely crystalline hafnia", "design": {"dopant": "Mg", "codopant": "Ag", "share": 75}, "added_cations_1e14_per_cm2": {"Ag": 5.44, "Mg": 1.81}, "method": "Learned potentials made this structure. NEP89 quenched the two films, and PET-MAD relaxed them, and then, with every mass set to 25 u, melted the middle of the stack at 5000 K, held it at 3200 K for 4.5 ps, cooled it to 1400 K in 9 ps and then to 100 K, and relaxed it. r²SCAN at 500 eV (PAW, Γ point, dipole correction) then relaxed it for up to 12 steps, towards 0.12 eV/Å. Atoms tagged 0 stayed where the potentials put them, and those tagged 2 moved as one body. The undoped stacks' and crystalline oxides' values were calculated beforehand in the DFT code, with the same PAW files. A threshold shift is the vacuum step of a blank, which is the same stack with a layer of HfO₂, less this stack's.", "check_against_measurements": "This method missed its check: for six elements, differences between mean shifts were 0.32 V off, where 0.25 was allowed and predicting no change gives 0.44. That supports a large change's direction, and not its size. The other quantities are unchecked. No measured shift was compared for Ag.", "limits": "There is no silicon channel, gate metal or fixed charge, and the layer was put at the interface by hand. The potentials have no explicit long-range electrostatics. PET-MAD's energies favour large dipoles more than r²SCAN's do, so it probably exaggerates differences between layers. The slab's free faces can set its gap. The melt's height is fixed by an assumed volume for each oxide, which the added thickness mostly repeats.", "note": "This is one small glass. Its step scatters from glass to glass by 0.6 to 1.2 V, depending on the layer, so only the mean of many is a prediction. A state's shares are as the DFT code divides it among the atoms, and another division would give other shares.", "zero_of_the_shifts": "The blank only adds HfO₂ to HfO₂, which should shift nothing, yet its vacuum step lies 0.26 ± 0.05 V from that of the stack with no layer, for an unknown cause. So the zero of these shifts is unsure by about that much, and those from the blank were mostly more negative than the measured ones.", "threshold_shift_of_all_cells_V": {"mean": -0.831, "standard_error": 0.078, "cells": 123, "mean_from_the_stack_with_no_layer": -0.569}, "r2SCAN": {"vacuum_step_hafnia_less_silica_eV": 0.66, "slab_gap_eV": 1.79, "highest_filled_state_shares": {"O": 0.42, "Si": 0.0, "Hf": 0.04, "Ag": 0.54, "Mg": 0.0}, "lowest_empty_state_shares": {"O": 0.51, "Si": 0.1, "Hf": 0.0, "Ag": 0.38, "Mg": 0.0}, "threshold_shift_V": -1.715, "largest_force_left_eV_per_angstrom": 0.909, "dopants": {"Ag": {"effective_coordination_number": 3.53, "oxygen_bond_angstrom": 2.312, "share_of_its_oxygens_on_Si": 0.58, "share_of_its_oxygens_on_Hf": 0.46}, "Mg": {"effective_coordination_number": 4.14, "oxygen_bond_angstrom": 2.038, "share_of_its_oxygens_on_Si": 0.14, "share_of_its_oxygens_on_Hf": 1.0}}, "Si_O_Si_bridges": 47, "oxygens_on_one_Si": 3, "O_O_bonds": 0}, "structure_from_the_learned_potentials": {"cell_angstrom": [10.5, 10.5, 29.0], "elements": "O Si O O O Si Si Si Si O O Si O O Si O O Si O O O Si O O O O O Si Si Si O O O O O Si O Si O Si O O O Si Si O O O Si Si O O Si O Si O O O O O O Si O O Si O O O O O O Si Hf O O Hf O Hf O Hf O O Hf O Hf O O O O O Hf Hf Hf O O Hf O O O Hf O Hf O Hf O O O O Hf Hf Hf Hf O Hf O O O Hf O O O O O Hf O Hf O O O O Hf O O O O Hf O O O O O Hf O O Ag Ag Ag O O Ag O O Mg Ag Mg O Ag", "tags": "0001011010000111101011011110001101000101110000011001111010000110010101112222112111222211111122212211222211112211122221122121221111122111212222111111111111111", "positions_angstrom": [[9.705, 2.914, 5.516], [5.353, 4.503, 6.927], [2.316, 9.972, 6.04], [6.174, 3.646, 10.817], [0.91, 6.389, 7.856], [9.158, 6.202, 12.113], [5.204, 10.428, 11.957], [0.956, 6.766, 6.257], [1.595, 7.051, 11.889], [6.154, 0.969, 8.122], [7.594, 1.298, 5.954], [10.492, 2.656, 8.666], [0.578, 3.699, 7.57], [7.524, 8.572, 10.544], [4.927, 2.646, 11.126], [1.531, 7.256, 10.25], [2.109, 10.153, 10.489], [9.18, 1.547, 6.292], [5.318, 10.101, 10.335], [6.654, 5.392, 6.547], [1.074, 3.591, 11.893], [2.192, 9.937, 12.107], [1.204, 1.643, 9.044], [0.965, 0.178, 12.832], [0.102, 6.81, 12.424], [6.27, 9.421, 12.663], [9.134, 4.584, 12.282], [7.882, 5.614, 7.553], [3.874, 9.891, 6.577], [2.011, 6.292, 9.042], [2.522, 5.767, 12.187], [6.286, 6.242, 10.163], [5.508, 2.968, 6.41], [3.68, 3.488, 11.67], [10.183, 0.298, 5.943], [0.75, 9.684, 6.506], [4.953, 0.424, 5.874], [7.608, 7.122, 9.84], [9.308, 1.839, 7.891], [2.374, 4.378, 11.359], [9.994, 10.448, 10.226], [5.581, 1.516, 12.092], [0.666, 5.363, 5.434], [6.073, 1.426, 6.556], [3.725, 6.947, 6.739], [9.153, 5.271, 6.708], [5.13, 4.514, 8.548], [2.214, 4.832, 9.771], [9.989, 3.311, 11.662], [10.303, 4.247, 6.249], [4.221, 5.457, 6.282], [9.835, 3.259, 10.022], [0.894, 0.123, 9.522], [8.89, 9.785, 12.491], [6.304, 4.702, 9.632], [3.804, 10.355, 8.141], [9.529, 1.919, 12.321], [2.442, 7.147, 5.803], [4.506, 8.368, 6.502], [0.769, 9.697, 8.139], [0.193, 8.203, 6.04], [7.701, 8.774, 12.203], [8.185, 10.464, 17.021], [7.91, 7.113, 8.203], [4.909, 0.551, 9.091], [2.184, 8.376, 12.501], [7.689, 4.542, 8.774], [4.402, 1.933, 9.758], [3.37, 6.848, 8.336], [3.704, 10.364, 12.526], [8.918, 6.383, 10.481], [9.865, 0.488, 13.081], [0.954, 6.622, 23.128], [0.945, 2.62, 21.559], [0.954, 5.145, 21.744], [4.452, 1.368, 23.14], [1.388, 5.999, 17.138], [0.664, 4.453, 15.816], [2.703, 5.472, 23.56], [1.069, 5.31, 19.058], [9.945, 3.053, 15.375], [9.525, 0.485, 14.621], [6.201, 4.031, 22.034], [6.204, 0.22, 23.566], [0.95, 1.365, 23.139], [7.95, 10.399, 21.745], [5.88, 6.441, 19.922], [10.131, 6.648, 19.446], [7.901, 5.012, 18.457], [3.836, 0.816, 16.202], [8.011, 2.963, 19.155], [4.486, 8.0, 19.357], [7.952, 6.621, 23.13], [4.448, 7.869, 21.552], [0.952, 10.4, 21.738], [9.595, 1.372, 16.418], [2.7, 2.662, 23.514], [7.947, 2.622, 21.554], [2.512, 1.448, 18.785], [0.944, 8.332, 19.446], [6.204, 7.911, 23.507], [7.951, 1.37, 23.138], [4.453, 10.396, 21.751], [2.702, 4.03, 22.038], [9.715, 9.356, 19.943], [3.826, 8.788, 17.602], [2.736, 9.201, 19.976], [6.059, 9.241, 19.853], [6.201, 9.283, 22.035], [9.701, 9.286, 22.024], [2.434, 9.827, 16.606], [2.837, 2.4, 16.888], [7.828, 8.043, 18.309], [4.452, 6.616, 23.135], [2.695, 7.914, 23.505], [9.694, 2.666, 23.516], [7.947, 7.871, 21.545], [0.84, 2.221, 19.443], [2.629, 4.133, 19.909], [9.703, 5.476, 23.558], [4.451, 5.145, 21.745], [8.139, 2.709, 17.178], [9.702, 7.917, 23.495], [4.573, 4.813, 19.272], [4.448, 2.618, 21.555], [2.7, 9.282, 22.03], [9.674, 1.374, 18.833], [8.03, 7.239, 12.738], [9.936, 3.846, 19.908], [4.306, 3.557, 17.693], [7.873, 6.641, 19.576], [9.703, 0.222, 23.556], [6.202, 5.47, 23.558], [2.391, 6.76, 19.448], [2.412, 3.69, 15.405], [7.998, 9.995, 18.914], [2.697, 0.22, 23.559], [6.191, 3.782, 19.932], [7.951, 5.149, 21.742], [0.954, 7.871, 21.541], [6.199, 2.662, 23.509], [9.7, 4.033, 22.039], [2.241, 8.247, 15.465], [1.153, 1.008, 16.529], [7.984, 0.576, 9.692], [9.976, 8.237, 9.39], [5.925, 0.699, 16.949], [10.13, 6.075, 15.13], [0.817, 8.89, 17.55], [8.634, 5.623, 16.578], [1.007, 3.514, 17.801], [4.479, 6.294, 17.952], [0.486, 7.542, 16.084], [6.245, 3.553, 16.799], [3.14, 6.999, 16.793], [6.944, 1.226, 19.212], [4.677, 1.157, 19.516]]}, "structure_after_r2SCAN": {"cell_angstrom": [10.5, 10.5, 29.0], "elements": "O Si O O O Si Si Si Si O O Si O O Si O O Si O O O Si O O O O O Si Si Si O O O O O Si O Si O Si O O O Si Si O O O Si Si O O Si O Si O O O O O O Si O O Si O O O O O O Si Hf O O Hf O Hf O Hf O O Hf O Hf O O O O O Hf Hf Hf O O Hf O O O Hf O Hf O Hf O O O O Hf Hf Hf Hf O Hf O O O Hf O O O O O Hf O Hf O O O O Hf O O O O Hf O O O O O Hf O O Ag Ag Ag O O Ag O O Mg Ag Mg O Ag", "tags": "0001011010000111101011011110001101000101110000011001111010000110010101112222112111222211111122212211222211112211122221122121221111122111212222111111111111111", "positions_angstrom": [[9.705, 2.914, 5.516], [5.353, 4.503, 6.927], [2.316, 9.972, 6.04], [6.239, 3.618, 10.776], [0.91, 6.389, 7.856], [9.156, 6.35, 12.514], [5.086, 10.508, 11.965], [0.956, 6.766, 6.257], [1.604, 7.122, 11.882], [6.154, 0.969, 8.122], [7.594, 1.298, 5.954], [10.492, 2.656, 8.666], [0.578, 3.699, 7.57], [7.356, 8.62, 10.471], [4.948, 2.683, 11.095], [1.546, 7.258, 10.237], [2.016, 10.153, 10.479], [9.18, 1.547, 6.292], [5.194, 10.114, 10.367], [6.654, 5.392, 6.547], [1.16, 3.433, 11.794], [2.147, 9.953, 12.084], [1.204, 1.643, 9.044], [0.836, 0.06, 12.821], [0.088, 7.179, 12.392], [6.095, 9.466, 12.676], [9.363, 4.677, 12.292], [7.882, 5.614, 7.553], [3.874, 9.891, 6.577], [2.011, 6.292, 9.042], [2.373, 5.744, 12.22], [6.273, 6.244, 10.15], [5.508, 2.968, 6.41], [3.762, 3.599, 11.654], [10.183, 0.298, 5.943], [0.75, 9.684, 6.506], [4.953, 0.424, 5.874], [7.622, 7.128, 9.879], [9.308, 1.839, 7.891], [2.382, 4.375, 11.348], [9.888, 10.555, 10.111], [5.607, 1.56, 12.069], [0.666, 5.363, 5.434], [6.073, 1.426, 6.556], [3.725, 6.947, 6.739], [9.153, 5.271, 6.708], [5.13, 4.514, 8.548], [2.229, 4.838, 9.765], [10.041, 3.362, 11.641], [10.303, 4.247, 6.249], [4.221, 5.457, 6.282], [9.823, 3.285, 10.001], [0.834, 0.134, 9.483], [8.674, 9.954, 12.296], [6.312, 4.72, 9.623], [3.804, 10.355, 8.141], [9.507, 1.959, 12.258], [2.442, 7.147, 5.803], [4.506, 8.368, 6.502], [0.769, 9.697, 8.139], [0.193, 8.203, 6.04], [7.512, 8.864, 12.109], [7.277, 10.943, 16.469], [7.91, 7.113, 8.203], [4.909, 0.551, 9.091], [2.47, 8.379, 12.369], [7.689, 4.542, 8.774], [4.402, 1.952, 9.748], [3.37, 6.848, 8.336], [3.575, 10.623, 12.532], [8.848, 6.471, 10.716], [9.737, 0.498, 13.004], [0.145, 7.153, 22.591], [0.136, 3.151, 21.023], [0.145, 5.676, 21.207], [3.643, 1.899, 22.604], [0.319, 6.327, 16.518], [-0.076, 4.61, 15.322], [1.894, 6.002, 23.024], [0.158, 5.748, 18.517], [9.255, 3.172, 14.826], [9.386, 0.374, 14.54], [5.392, 4.562, 21.497], [5.395, 0.751, 23.03], [0.141, 1.896, 22.603], [7.141, 10.93, 21.209], [5.064, 6.979, 19.387], [9.275, 7.129, 18.965], [7.134, 5.544, 17.904], [3.032, 1.132, 15.644], [7.211, 3.522, 18.67], [3.678, 8.535, 18.816], [7.143, 7.152, 22.594], [3.639, 8.4, 21.016], [0.143, 10.931, 21.202], [8.87, 1.689, 16.1], [1.892, 3.193, 22.978], [7.138, 3.152, 21.018], [1.858, 2.025, 18.47], [0.09, 8.819, 18.9], [5.395, 8.442, 22.971], [7.142, 1.901, 22.602], [3.644, 10.927, 21.215], [1.893, 4.56, 21.502], [8.863, 9.836, 19.411], [2.898, 9.256, 17.053], [1.902, 9.661, 19.439], [5.237, 9.782, 19.293], [5.392, 9.814, 21.499], [8.892, 9.817, 21.488], [1.529, 10.159, 15.959], [2.161, 2.707, 16.497], [6.991, 8.561, 17.758], [3.643, 7.147, 22.599], [1.886, 8.445, 22.969], [8.885, 3.196, 22.98], [7.138, 8.402, 21.009], [0.082, 2.645, 18.957], [1.809, 4.721, 19.364], [8.894, 6.007, 23.021], [3.642, 5.676, 21.208], [7.482, 3.201, 16.699], [8.893, 8.447, 22.959], [3.777, 5.313, 18.731], [3.639, 3.148, 21.018], [1.891, 9.813, 21.494], [8.949, 1.735, 18.303], [7.87, 7.44, 12.775], [9.144, 4.303, 19.362], [3.556, 4.02, 17.189], [7.058, 7.172, 19.039], [8.894, 0.752, 23.019], [5.393, 6.001, 23.022], [1.457, 7.269, 18.67], [1.658, 3.916, 14.938], [7.149, 10.497, 18.422], [1.888, 0.75, 23.022], [5.42, 4.336, 19.397], [7.142, 5.679, 21.206], [0.145, 8.401, 21.005], [5.39, 3.193, 22.973], [8.891, 4.564, 21.503], [1.338, 8.482, 14.94], [0.459, 1.428, 16.342], [7.971, 1.134, 10.158], [9.99, 8.333, 9.893], [5.117, 0.683, 16.058], [9.332, 6.167, 14.306], [-0.069, 9.24, 16.962], [7.804, 5.811, 15.914], [0.213, 3.902, 17.304], [3.654, 6.795, 17.443], [-0.443, 7.855, 15.462], [5.416, 3.463, 16.351], [2.112, 7.39, 16.492], [6.214, 1.765, 18.726], [4.0, 1.68, 18.969]]}, "run_times": ["melt and quench of 2 cells with the learned potential PET-MAD, 64 runs (157 atoms): 2,581 to 6,597 s each on 4 vCPUs (AMD EPYC, Intel Xeon).", "r²SCAN relaxation, 125 runs (157 atoms): 120 to 1,118 s each on 16 vCPUs (AMD EPYC, Intel Xeon).", "HSE06 single point, 4 runs (157 atoms): 373 to 488 s each on 16 vCPUs (AMD EPYC)."]}